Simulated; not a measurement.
{"formula": "MgMn2(BO3)2", "space_group": "R-3", "property": "relaxed structure and formation energy", "method": {"name": "r²SCAN+U (U = 1.7 eV on Mn)", "program": "dft", "known_error": "On oxides and halides with a U in our tests, it missed measured formation enthalpies by 0.03 eV per atom and volumes by 1% on average. Its competing phases and elements may have used any of our builds. Put on one zero, their energies agreed within 0.13 meV per atom in nine of ten, but about one magnetic run in fifty ended in another state."}, "notes": ["A learned potential took the relaxation's first steps, and DFT finished it. No distortion of lower symmetry was looked for, except any that an order of spins or orbitals brings, so the crystal may be unstable against one.", "The hull is built from a list of measured and predicted phases of these elements, in the same method. Most of those were relaxed by a learned potential and then loosely by DFT, which in a few left the potential's cell as it was.", "The energies of the metals with a U, and of O₂, F₂ and Cl₂, each have a shift that is fitted to measured formation enthalpies.", "The formation energy is relative to hcp Mg, Mn's fitted energy, α-rhombohedral B and O₂'s fitted energy.", "In our tests on oxides of divalent Mn or Ni, the gap in r²SCAN with a U was mostly too narrow, by up to 1.8 eV.", "r²SCAN+U can choose the wrong magnetic order, or give one to a crystal that really has none."], "caution": "Some of these results are doubtful; see the notes after them.", "values": {"formation_energy_eV_per_atom": -2.553, "energy_above_hull_meV_per_atom": 8, "band_gap_eV": 3.89, "gap_is_direct": false, "least_direct_gap_eV": 4.1, "density_g_per_cm3": 3.88, "volume_Å3_per_atom": 9.8, "magnetic_order": "antiferromagnetic", "kind_of_order_is_decided_in_this_method": true, "net_moment_μB_per_formula_unit": 0.0, "dimensions_of_bonding": 3, "is_polar": false, "nearest_neighbours_Å": {"B–O": 1.38, "Mg–O": 2.09, "Mn–O": 2.1}, "neighbours": {"Mg": "6 O at 2.09 Å [MgO₆ octahedron, angles 84 to 96°]", "Mn": "6 O (3 at 2.10 and 3 at 2.38 Å) and 3 Mn at 2.93 Å [MnO₆ octahedron, uneven bonds, angles 72 to 103°]", "B": "3 O at 1.38 Å", "O": "1 B at 1.38 Å, 1 Mg at 2.09 Å and 2 Mn at 2.10 and 2.38 Å"}, "shortest_distances_of_other_pairs_Å": {"Mg–Mn": 3.06}, "lowest_mixture_of_other_formulas": [{"formula": "Mn3(BO3)2", "space_group": "Pnnm", "share_of_atoms": 0.667, "formation_energy_eV_per_atom": -2.359}, {"formula": "Mg3(BO3)2", "space_group": "Pnnm", "share_of_atoms": 0.333, "formation_energy_eV_per_atom": -2.965, "structure_is_from": "the Materials Project"}], "energy_above_that_mixture_meV_per_atom": 8}, "structure": {"cell": {"a": 4.861, "c": 15.802}, "sites": [["Mg", "3a", 0, 0, 0], ["Mn", "6c", 0, 0, 0.1933], ["B", "6c", 0, 0, 0.4146], ["O", "18f", 0.0303, 0.4054, 0.2499]], "relaxed_in": "r²SCAN+U (U = 1.7 eV on Mn)", "before_relaxation": {"source": "a calculated one from the Alexandria database", "space_group": "P-1", "cell": {"a": 5.052, "b": 5.115, "c": 5.568, "alpha": 85.18, "beta": 67.58, "gamma": 62.77}, "sites": [["Mg", "1a", 0, 0, 0], ["Mn", "2i", 0.4823, 0.8112, 0.2978], ["B", "2i", 0.2774, 0.3937, 0.229], ["O", "2i", 0.1573, 0.6958, 0.2456], ["O", "2i", 0.185, 0.2407, 0.1124], ["O", "2i", 0.4718, 0.7769, 0.6813]]}}, "notes_on_the_results": {"notes": ["The crystal's relaxation moved far from the starting structure.", "The crystal's relaxation began in space group P-1 with 11 atoms in the primitive cell, and ended within 0.03 Å of the higher symmetry of space group R-3.", "Through its 6 O, Mg shares faces with 2 Mn, and corners with 6 Mn and 6 B. Through its 6 O, Mn shares a face with 1 Mg, edges with 3 Mn, and corners with 3 Mg and 6 B. Through its 3 O, B shares corners with 3 Mg and 6 Mn.", "Another structure of this formula, one from the Materials Project in space group R3, lies 29 meV per atom above the crystal.", "Occupations of the d shells' natural orbitals, out of 1 for each spin, with U = 1.7 eV on Mn: Mn, majority 1.00 × 3, 0.99 × 2 and minority 0.09 × 2, 0.03 × 3.", "The band gap is indirect, from the zone-boundary point k = (0.5, 0, 0.5) to Γ. The least direct gap lies at Γ. Here k is in the reciprocal axes of the conventional cell."]}, "run_times": {"relaxation_and_ground_state": ["The learned potential PET-OMat, first guess at the structure, which DFT may not use (11 atoms): 12 s on 4 vCPUs (AMD EPYC).", "r²SCAN+U single point, 4 runs (11 atoms, 80 k-points, spin-polarised): from 10 s (light settings) to 15 s on 4 vCPUs (AMD EPYC), summing to 50 s.", "r²SCAN+U single point, 14 runs (spin-polarised): from 5 s (22 atoms, 40 k-points, light settings) to 14 s (22 atoms, 144 k-points, light settings) on 16 vCPUs, summing to 1.9 min.", "r²SCAN+U relaxation, 7 runs (spin-polarised): from 11 s (11 atoms, 80 k-points, 5 steps) to 23 s (22 atoms, 192 k-points, 2 steps) on 16 vCPUs (AMD EPYC), summing to 2.0 min.", "r²SCAN+U single point with band energies, 2 runs (11 atoms, 432 k-points, spin-polarised): 9 s (bands at 41 k-points) and 16 s (bands at 139 k-points) on 16 vCPUs (AMD EPYC).", "Together these used 73 vCPU-minutes."]}}